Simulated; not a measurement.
{"formula": "Hf2Fe2Ge2C", "space_group": "C2/m", "property": "altermagnetism and spin splitting", "method": {"name": "r²SCAN", "program": "dft", "known_error": "Its classing of a given order agreed with a second analysis for all 137 antiferromagnets in our tests, so it is as sure as the calculated order and structure."}, "notes": ["The values leave out spin–orbit coupling.", "The remaining notes are on the crystal's structure and ground state.", "r²SCAN puts the magnetic metals Cr, Fe and Co too low in energy beside many of their compounds, so one that has been made can seem unstable, most of all where that element is among its competing phases.", "r²SCAN can give a metal moments that are too large, or that the real one lacks, and can choose the wrong order."], "values": {"is_altermagnet": false, "largest_spin_moment_within_a_sphere_μB": 2.25}, "structure": {"cell": {"a": 10.242, "b": 3.561, "c": 6.592, "beta": 122.92}, "sites": [["Hf", "4i", 0.4408, 0, 0.724], ["Fe", "4i", 0.2057, 0, 0.0826], ["Ge", "4i", 0.1437, 0, 0.6548], ["C", "2a", 0, 0, 0]], "relaxed_in": "r²SCAN", "starting_structure": "a calculated one from the Alexandria database"}, "ground_state": {"method": "r²SCAN", "program": "dft", "energy_above_hull_meV_per_atom": 129, "magnetic_order": "antiferromagnetic"}, "notes_on_the_results": {"notes": ["In the calculated order, spins are parallel out to 3.56 Å, and opposed in all of the Fe–Fe pairs at 3.74 Å and in all at 5.16 Å. The real crystal's pattern can be another.", "It isn't an altermagnet, since a translation takes one spin's atoms to the other's, which makes the two spins' bands the same at every k-point. None of the orders that were searched is one."]}}